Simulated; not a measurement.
{"formula": "MgCu4P3", "space_group": "P4/mmm", "property": "Bader charges", "method": {"name": "r²SCAN, with Bader's analysis of the density", "program": "our DFT code", "known_error": "In our tests on over 100 crystals, our DFT code's and VASP's mean charges of an element differed by 0.01 e in the median, and by about 0.3 e at most, in perchlorates, where our DFT code's match a calculation with all the electrons."}, "notes": ["Sites are numbered by element in the order of the structure's list, and are given only where an element's atoms differ by 0.05 e or more.", "A Bader charge is not an oxidation state: in a salt it's usually smaller, and in an alloy it also counts how the atoms share the space.", "Our own script averages the atoms' charges, and gives any maximum of the density on a bond between two like atoms of a non-metal or metalloid to those atoms.", "Electrons between the atoms, as in an electride, count as an atom's unless the density has a maximum there."], "values": {"mean_charges_e": {"Mg": 1.69, "Cu": 0.24, "P": -0.88}, "charges_of_unlike_sites_e": {"P1": -0.81, "P2": -0.91}, "mean_basin_volumes_Å3": {"Mg": 6.2, "Cu": 12.4, "P": 19.0}}, "structure": {"cell": {"a": 3.865, "c": 7.556}, "sites": [["Mg", "1a", 0, 0, 0], ["Cu", "4i", 0, 0.5, 0.31], ["P", "1b", 0, 0, 0.5], ["P", "2h", 0.5, 0.5, 0.1458]], "relaxed_in": "r²SCAN", "starting_structure": "a calculated one from the Alexandria database"}, "ground_state": {"method": "r²SCAN", "program": "our DFT code", "energy_above_hull_meV_per_atom": 77, "magnetic_order": "none"}, "run_times": {"this_property": ["Our DFT code, r²SCAN single point with Bader charges (8 atoms, 810 k-points): 20 s on 4 vCPUs (AMD EPYC)."]}}